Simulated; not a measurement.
{"title": "Selective deposition: H₂ [hydrogen] on what RuO₄ [ruthenium tetroxide] leaves on hydroxylated monoclinic ZrO₂(-111), with 4.5 bridging OH per nm²", "notation": "A star marks what is bound to the surface. ·H marks a molecule or ligand that has taken up a hydrogen. ·H₂ marks one that has taken up two. Where an atom is called the face's, it may be the fragment's.", "series": [{"series": "Selective deposition: H₂ [hydrogen] on what RuO₄ [ruthenium tetroxide] leaves on each surface", "what_changes": "the surface"}, {"series": "Selective deposition: H₂ [hydrogen] on what each precursor leaves on hydroxylated monoclinic ZrO₂(-111), with 4.5 bridging OH per nm²", "what_changes": "the precursor"}, {"series": "Selective deposition: each co-reactant on what RuO₄ [ruthenium tetroxide] leaves on hydroxylated monoclinic ZrO₂(-111), with 4.5 bridging OH per nm²", "what_changes": "the co-reactant"}], "method": {"slab": "The slab was cut from the bulk crystal, with 3 trilayers, of which the lowest is held. Water was split on it, at places that were sought with the learned potential PET-MAD and ranked in r²SCAN+rVV10. Its back has the same ending, which is held too. It carries the product of the fastest first reaction that was found, O–H* + RuO₄ → O–RuO₃(OH)*. For this record DFT relaxed all but the 45 held atoms of the slab's 131 (RuZr₃₆H₁₂O₈₂), in a periodic cell of 11.97 by 12.18 Å at 114° (1.33 nm²) that is 27.5 Å high.", "dft": "Plane-wave PAW DFT, with a cutoff of 540 eV (around which the plane waves fade out), the Γ point alone, Gaussian smearing of 0.01 eV and a dipole correction. Each gas is one molecule in a box, at the same cutoff. Structures were converged on r²SCAN+rVV10's own forces, to 0.03 eV/Å unless a doubt says otherwise, by our optimiser, in which a learned potential only chooses the next point. Each energy is then a single point with a search for lower electronic states, magnetic ones included. The values in HSE06-D3(BJ), optB88-vdW and rev-vdW-DF2 are such single points on r²SCAN+rVV10's structures, and not those methods' own minima or saddles. ωB97M-V was run only where r²SCAN+rVV10 gives the slab a gap of over 1.2 eV in all the states concerned.", "search_for_poses": "The bound state is the lowest unreacted one that the searches for reactions met, so only places near the reacting sites were tried.", "search_for_reactions": "The sorts of reaction were chosen by rule, from the molecule's groups and the face's sites. Each was searched with the potential PET-MAD (PET-MAD-S 1.6, learned from r²SCAN without spin), with D3(BJ) added, from many docked starts at a few sites of each kind, by climbing from half-made bonds and by driving them. A second search with a learned potential proposed further paths. DFT followed the likeliest paths of the likeliest sorts, going by their tops and by how firmly their products are held. A product is its own path's, and a lower one may lie at another site. A saddle has a negative curvature in DFT, and was followed down on both sides. No barrier was searched for between the gas, the bound state and a path's own start. A lower path, or another reaction altogether, may exist.", "warnings": "The optimiser's points go through the program's interface for dynamics, which can warn of a trajectory's energy whenever the search jumps to an unrelated structure. A real change of electronic state at a given structure shows against its single point, and is then listed as a doubt.", "states": "All of these are r²SCAN+rVV10's, unless a key names another method. An atom's number is its place in the cell, and a bonded neighbour is any atom within about 1.3 times the sum of the covalent radii, which at a saddle can be a mere contact. Energies count from the surface before the step, with any arriving gas far away. An imaginary wavenumber is from DFT's curvature along a direction that the optimiser's model gave, so its size is a lower limit. A slab's gap and edges are those of the whole thin slab at its k-points, surface states and underside included, so they aren't the material's own. Where a molecule has no bound empty level, its LUMO is a state of its box. The dipole is the whole cell's, and is positive where its positive end is on top. Lists of vibrations hold the other atoms still, and so can give a smaller imaginary one. Positions are those of the molecule and the atoms that hold it, with the vacuum along +z."}, "known_errors": ["This method's transition states missed our check against measurements: r²SCAN+rVV10 put 18 of 19, mostly of small molecules on silicon and metals, lower against the gas than experiments do, and was off by 0.38 eV on average (76% of their mean size, or 3.7 decades in a rate at 250 °C), and rev-vdW-DF2 by 0.30 eV (59%). A second check judged r²SCAN+rVV10's mean errors by pass marks that we fixed beforehand. Its measurements are mostly of small molecules, and its desorptions mostly of weakly bound ones, near 200 K. The 55 free-energy barriers to desorption from metals were 22% off, mostly too high, which passes, but is no better than guessing one value for all (rev-vdW-DF2 was 30% off, mostly too low, and misses). Without Au and Ag r²SCAN+rVV10's error is 32%, which would miss. The 31 on bare oxides and graphite were 18% off, which passes (rev-vdW-DF2 was 29% off, and misses). The 20 prefactors of desorption were 1.5 decades off, mostly too high, which only just passes, but is no better than guessing one value for all. The 16 free-energy barriers to a first reaction on metals were 26% off, mostly too low, which misses (rev-vdW-DF2 was 26% off, mostly too low, and misses). The 14 free-energy barriers to a layer's decomposition on metals were 51% off, mostly too high, which misses, and is no better than guessing one value for all (rev-vdW-DF2 was 50% off, and misses). The worst was four times too high, in a perfect layer that left its fragments no free site, and 3 more layers gave no value. The 10 chances that a precursor reacts at a collision were 4.2 decades off, too high in 8, which misses, and is no better than guessing one value for all (rev-vdW-DF2 was 4.0 decades off, too high in 8, and misses). About half of those references are our estimates from the dose that saturates a face, whereas the calculation is for its best site. The 12 chances that H₂ or CH₄ reacts at a collision with a metal were 1.6 decades off, too high in 12, which passes (rev-vdW-DF2 was 1.0 decades off, too high in 10, and passes). The 43 full layers' densities were 27% off, which misses. On metals the outcome was right for 42 of 43 molecules that react on heating, and 18 of 27 that leave whole, which misses. Another 5 of its slowest cases hadn't ended. No rate was checked for a precursor of Mo, Ru or Hf, on a native oxide, or for any precursor on a layer.", "In r²SCAN+rVV10, 39 bound states moved by 0.02 eV on average (1% of the binding), and by 0.2 eV at most. The tops of 34 fastest reactions moved by 0.11 eV (11% of the barrier): four were lower by 0.1 to 0.5 eV, and three were higher, the worst by 0.8 and 1.2 eV. Once a slower reaction's top fell by 0.5 eV, which made it the fastest. Both searches share their potentials and their rules for sites, so they can miss the same path.", "Outside the rates, energies are electronic ones, extrapolated to no smearing, with no zero-point, thermal or entropy terms and no spin–orbit coupling. They hold for this slab and coverage, and the slab's size wasn't varied for this case.", "The face is one ideal slab, without steps, defects or impurities other than any that its description names, and it carries one such molecule in each cell.", "These are calculated steps on ideal slabs, and no forecast of whether or where a film grows, even where the methods agree. A rule that we built on such steps called 22 of 50 published cases of selective deposition rightly (44%), where always saying “no selectivity” gets 25."], "binding": {"value": {"quantity": "adsorption energy, which is negative where it binds. With its sign turned it's the barrier to desorption, if none lies in the way of adsorption", "eV": {"r²SCAN+rVV10": -0.1, "HSE06-D3(BJ)": -0.11, "optB88-vdW": -0.1, "rev-vdW-DF2": -0.07}, "agreement": "The slab's 4 methods with dispersion agree on the sign, and span 0.04 eV, or 40% of r²SCAN+rVV10's value."}, "held_by": "no bond or hydrogen bond, going by distances", "shortest_distances_Å": {"its H to the face's Zr": 2.82}, "states": {"the surface alone": {"bonded_neighbours_Å": {"Zr105": "O84 2.07, O85 2.15, O112 2.17, O108 2.19, O115 2.20, O110 2.23, O118 2.35"}, "bader_charges_e": {"Zr105": 2.71}, "gap_eV": {"r²SCAN+rVV10": 1.33, "HSE06-D3(BJ)": 2.21}, "band_edges_from_the_vacuum_eV": {"r²SCAN+rVV10": {"highest_filled": -7.09, "lowest_empty": -5.76}, "HSE06-D3(BJ)": {"highest_filled": -7.78, "lowest_empty": -5.56}}, "dipole_e_Å": -0.41}, "the free molecule": {"bonded_neighbours_Å": {"H132": "H133 0.74", "H133": "H132 0.74"}, "bader_charges_e": {"H132": 0.0, "H133": 0.0}, "homo_lumo_gap_eV": {"r²SCAN+rVV10": 10.91, "HSE06-D3(BJ)": 11.49}}, "the bound molecule": {"bonded_neighbours_Å": {"Zr105": "O84 2.08, O85 2.15, O112 2.17, O108 2.18, O115 2.21, O110 2.23, O118 2.37", "H132": "H133 0.75", "H133": "H132 0.75"}, "bader_charges_e": {"Zr105": 2.71, "H132": 0.0, "H133": 0.0, "sum over the atoms from the gas": 0.0}, "gap_eV": {"r²SCAN+rVV10": 1.32, "HSE06-D3(BJ)": 2.2}, "dipole_e_Å": -0.38}}, "vibrations": {"method": "r²SCAN+rVV10, harmonic, with imaginary wavenumbers written as negative", "moving_atoms": "H2", "zero_point_energy_less_the_reactants_eV": 0.08, "wavenumbers_per_cm": [4346, 532, 230, 217, 196, 133]}, "positions_Å": "O84 5.43 -0.86 13.20; O85 2.67 -0.06 13.39; Zr105 4.30 -0.15 14.80; O108 3.51 -2.19 14.82; O110 5.81 1.49 14.80; O112 3.32 1.76 15.07; O115 6.03 -1.12 15.76; O118 2.31 -0.55 16.02; H132 5.00 0.64 17.41; H133 4.27 0.70 17.52"}, "reactions": [{"sort": "addition of its H–H to the fragment's oxygen", "equation": "RuO₃(OH)* + H₂ → (RuO₃(OH)·H₂)*, with its H–H bond parted", "reacting_bonds": {"where_the_path's_search_began": "with its H going to an oxo ligand, and the H to an O atom bonded to one Ru", "bonds_to_form": ["H132–O131", "H133–O130"], "bonds_to_break": ["H132–H133"]}, "outcome": "One saddle was found on the path.", "values": [{"quantity": "barrier, from the bound molecule to the highest saddle", "eV": {"r²SCAN+rVV10": 0.17, "HSE06-D3(BJ)": 0.12, "optB88-vdW": 0.17, "rev-vdW-DF2": 0.12}, "agreement": "The slab's 4 methods with dispersion span 0.05 eV, or 29% of r²SCAN+rVV10's value."}, {"quantity": "energy of the highest saddle, from the reactants apart", "eV": {"r²SCAN+rVV10": 0.06, "HSE06-D3(BJ)": 0.01, "optB88-vdW": 0.08, "rev-vdW-DF2": 0.06}, "agreement": "The slab's 4 methods with dispersion agree on the sign, and span 0.07 eV, about a value near zero."}, {"quantity": "reaction energy with all the products on the surface, from the reactants apart", "eV": {"r²SCAN+rVV10": -3.28, "HSE06-D3(BJ)": -4.13, "optB88-vdW": -2.83, "rev-vdW-DF2": -2.84}, "agreement": "The slab's 4 methods with dispersion agree on the sign, and span 1.30 eV, or 40% of r²SCAN+rVV10's value."}], "states": [{"state": "the path's start", "is": "a minimum", "energy_eV": -0.06, "lengths_Å": {"H132–O131": 2.48, "H133–O130": 2.47, "H132–H133": 0.75}}, {"state": "the saddle", "is": "a saddle", "energy_eV": 0.06, "lengths_Å": {"H132–O131": 1.72, "H133–O130": 1.71, "H132–H133": 0.8}, "angles_deg": {"H133–H132–O131": 122, "H132–H133–O130": 120}, "imaginary_wavenumber_per_cm": 530, "bonded_neighbours_Å": {"O130": "Ru127 1.71", "O131": "Ru127 1.74", "H132": "H133 0.80", "H133": "H132 0.80"}, "bader_charges_e": {"O130": -0.58, "O131": -0.68, "H132": 0.07, "H133": 0.07, "sum over the atoms from the gas": 0.14}, "gap_eV": {"r²SCAN+rVV10": 1.36, "HSE06-D3(BJ)": 2.28}, "dipole_e_Å": -0.35}, {"state": "the path's end", "is": "a minimum", "energy_eV": -3.28, "lengths_Å": {"H132–O131": 0.97, "H133–O130": 0.97, "H132–H133": 2.79}, "bonded_neighbours_Å": {"O130": "H133 0.97, Ru127 1.87", "O131": "H132 0.97, Ru127 2.03", "H132": "O131 0.97", "H133": "O130 0.97"}, "bader_charges_e": {"O130": -0.95, "O131": -1.12, "H132": 0.57, "H133": 0.58, "sum over the atoms from the gas": 1.15}, "gap_eV": {"r²SCAN+rVV10": 0.97, "HSE06-D3(BJ)": 2.4}, "dipole_e_Å": -0.2, "other_bonds_since_the_reactants": "Zr101–O129 formed"}], "vibrations_at_its_top": {"method": "r²SCAN+rVV10, harmonic, with imaginary wavenumbers written as negative", "moving_atoms": "H2O2", "zero_point_energy_less_the_reactants_eV": 0.1, "wavenumbers_per_cm": [3398, 848, 827, 788, 777, 566, 546, 428, 261, 229, 158, -510]}, "positions_Å": {"the saddle": "Ru127 3.52 5.29 17.21; O130 3.20 5.74 18.83; O131 2.61 3.81 17.23; H132 2.08 3.83 18.86; H133 2.26 4.43 19.36", "the path's end": "Ru127 3.61 5.19 17.05; O130 3.36 5.31 18.90; O131 2.33 3.61 17.20; H132 2.84 2.82 16.96; H133 2.75 4.59 19.12"}}, {"sort": "transfer of its hydrogen to the fragment's OH", "equation": "RuO₃(OH)* + H₂ → RuHO₃* + H₂O", "reacting_bonds": {"where_the_path's_search_began": "at the grafted Ru, with the molecule's hydrogen going straight to the OH", "bonds_to_form": ["H133–O128", "Ru127–H132"], "bonds_to_break": ["H132–H133"], "bonds_free_to_break_or_stay": ["Zr104–O128", "Ru127–O128"]}, "outcome": "One saddle was found on the path. The product has a lower form, which a learned potential found and DFT relaxed, and the way to it wasn't calculated.", "values": [{"quantity": "barrier, from the bound molecule to the highest saddle", "eV": {"r²SCAN+rVV10": 1.19, "HSE06-D3(BJ)": 1.03, "optB88-vdW": 1.09, "rev-vdW-DF2": 1.05}, "agreement": "The slab's 4 methods with dispersion span 0.16 eV, or 13% of r²SCAN+rVV10's value."}, {"quantity": "energy of the highest saddle, from the reactants apart", "eV": {"r²SCAN+rVV10": 1.09, "HSE06-D3(BJ)": 0.91, "optB88-vdW": 0.99, "rev-vdW-DF2": 0.98}, "agreement": "The slab's 4 methods with dispersion agree on the sign, and span 0.18 eV, or 17% of r²SCAN+rVV10's value."}, {"quantity": "reaction energy with all the products on the surface, from the reactants apart", "eV": {"r²SCAN+rVV10": 0.17, "HSE06-D3(BJ)": -0.19, "optB88-vdW": 0.17, "rev-vdW-DF2": 0.15}, "agreement": "The slab's 4 methods with dispersion disagree on the sign, and span 0.36 eV, or 212% of r²SCAN+rVV10's value."}, {"quantity": "reaction energy with the by-product in the gas, from the reactants apart", "eV": {"r²SCAN+rVV10": 1.1, "HSE06-D3(BJ)": 0.63, "optB88-vdW": 1.01, "rev-vdW-DF2": 0.93}, "agreement": "The slab's 4 methods with dispersion agree on the sign, and span 0.47 eV, or 43% of r²SCAN+rVV10's value."}, {"quantity": "the same, with the product in its settled form", "eV": {"r²SCAN+rVV10": 0.38, "HSE06-D3(BJ)": 0.08, "optB88-vdW": 0.45, "rev-vdW-DF2": 0.36}, "agreement": "The slab's 4 methods with dispersion agree on the sign, and span 0.37 eV, or 97% of r²SCAN+rVV10's value."}, {"quantity": "desorption energy of the by-product, which includes the surface's relaxation afterwards, with no barrier searched for", "eV": {"r²SCAN+rVV10": 0.93, "HSE06-D3(BJ)": 0.82, "optB88-vdW": 0.84, "rev-vdW-DF2": 0.79}, "agreement": "The slab's 4 methods with dispersion agree on the sign, and span 0.14 eV, or 15% of r²SCAN+rVV10's value."}], "states": [{"state": "the saddle", "is": "a saddle", "energy_eV": 1.09, "lengths_Å": {"H133–O128": 1.41, "Ru127–H132": 2.02, "H132–H133": 0.85, "Zr104–O128": 2.1, "Ru127–O128": 3.86}, "angles_deg": {"H132–H133–O128": 175, "Zr104–O128–H133": 124, "Ru127–O128–H133": 23, "H133–H132–Ru127": 126, "O128–Ru127–H132": 27}, "imaginary_wavenumber_per_cm": 363, "bonded_neighbours_Å": {"Zr104": "O128 2.10, O83 2.11, O109 2.15, O113 2.18, O116 2.21, O87 2.24, O106 2.25", "Ru127": "O130 1.68, O120 1.71, O131 1.71, O129 1.72", "O128": "H124 0.96, Zr104 2.10", "H132": "H133 0.85", "H133": "H132 0.85"}, "bader_charges_e": {"Zr104": 2.72, "Ru127": 2.38, "O128": -1.2, "H132": -0.31, "H133": 0.35}, "gap_eV": {"r²SCAN+rVV10": 0.85, "HSE06-D3(BJ)": 1.59}, "dipole_e_Å": -0.2, "other_bonds_since_the_reactants": "Zr101–O129 formed, and Zr99–O120 and O106–Ru127 parted"}, {"state": "the path's end", "is": "a minimum", "energy_eV": 0.17, "lengths_Å": {"H133–O128": 0.96, "Ru127–H132": 1.61, "H132–H133": 1.97, "Zr104–O128": 2.34, "Ru127–O128": 3.75}, "bonded_neighbours_Å": {"Zr104": "O83 2.01, O109 2.14, O106 2.14, O87 2.20, O116 2.21, O113 2.22, O128 2.34", "Ru127": "H132 1.61, O131 1.71, O130 1.72, O129 1.73, O120 1.83", "O128": "H133 0.96, H124 0.97, Zr104 2.34", "H132": "Ru127 1.61", "H133": "O128 0.96"}, "bader_charges_e": {"Zr104": 2.7, "Ru127": 2.17, "O128": -1.21, "H132": -0.05, "H133": 0.6}, "gap_eV": {"r²SCAN+rVV10": 1.49, "HSE06-D3(BJ)": 2.29}, "dipole_e_Å": -0.25, "other_bonds_since_the_reactants": "Zr101–O129 formed, and O106–Ru127 parted"}, {"state": "the surface after the step", "is": "a minimum", "lengths_Å": {"Ru127–H132": 1.6}, "bonded_neighbours_Å": {"Zr104": "O83 1.97, O106 2.10, O113 2.16, O109 2.17, O87 2.19, O116 2.20", "Ru127": "H132 1.60, O131 1.71, O130 1.71, O129 1.74, O120 1.83", "H132": "Ru127 1.60"}, "bader_charges_e": {"Zr104": 2.67, "Ru127": 2.18, "H132": 0.0}, "gap_eV": {"r²SCAN+rVV10": 1.62, "HSE06-D3(BJ)": 2.45}, "band_edges_from_the_vacuum_eV": {"r²SCAN+rVV10": {"highest_filled": -7.04, "lowest_empty": -5.42}, "HSE06-D3(BJ)": {"highest_filled": -7.67, "lowest_empty": -5.22}}, "dipole_e_Å": -0.4, "other_bonds_since_the_reactants": "Zr101–O129 formed, and O106–Ru127 parted"}, {"state": "the settled product", "bonded_neighbours_Å": {"Zr104": "O83 2.04, O109 2.11, O113 2.15, O106 2.20, O116 2.21, O87 2.27, O130 2.27", "Ru127": "H132 1.65, O131 1.68, O129 1.77, O130 1.79, O120 1.82, O106 2.25", "H132": "Ru127 1.65"}, "bader_charges_e": {"Zr104": 2.7, "Ru127": 2.24, "H132": -0.11}, "gap_eV": {"r²SCAN+rVV10": 1.26, "HSE06-D3(BJ)": 2.15}, "dipole_e_Å": -0.35}]}], "other_sorts_that_were_searched": [{"sort": "transfer of its hydrogen to the fragment's O", "equation": "RuO₃(OH)* + H₂ → RuHO₂(OH)₂*", "outcome": "The potential ranked it behind those above, so DFT didn't follow it."}], "rates": {"about": "Rates are by transition-state theory, from each named method's energies on r²SCAN+rVV10's structures, with a value for each temperature. The spread is the range of the methods' logarithms. rev-vdW-DF2 and optB88-vdW are close kin, so their agreement shows little. Gases are ideal, with their translation, rigid rotation, symmetry number and spin. Calculated vibrations are r²SCAN+rVV10's harmonic ones, of the whole molecule and of the surface's light atoms that it engages. A small imaginary one counts as real, and any under 50 cm⁻¹ is raised to that. Estimated vibrations come from a rule of ours, which turns a gas's rigid motions into soft vibrations and is fitted to calculated ones, so their prefactors are only typical ones. On 919 calculated states, most of them outside that fit, it misses the free energy's thermal part by 12% on average (about 13-fold in a rate at 280 °C), and by far more with bulky ligands, so it's shifted to match a like calculated state where there is one. Where H₂ meets a precursor's fragment, the estimate for a top or an added product is instead the median of the like calculated ones, which misses those by 7% on average. Every site is taken to cover 0.2 nm², to match the calculated one, to ignore its neighbours and to trap each molecule that strikes it while it's empty. Desorption follows from that by detailed balance. “At once” marks a constant over kT/h, about 10¹³ s⁻¹, where this theory fails and no spread is given. A reaction's rate is how fast an unreacted site is converted for good, if that were its only reaction. A product can fall back until its by-product leaves, or until a further step uses it up, which is assumed to take a second. Only the time that a site spends unreacted is counted, so a rate can exceed that step's. The rate includes the wait for a molecule, so it can't exceed the collisions, and methods that all reach that limit may still differ on the barrier. Tunnelling, other conformers and a weakly bound molecule's free gliding are left out, so the spread isn't the whole error. These are single steps on an ideal face, and not rates of growth.", "celsius": [150, 250, 350, 450], "gas_pressure_Pa": 10, "log10_collisions_with_a_site_per_second": [5.3, 5.2, 5.2, 5.1], "the_whole_molecule": {"vibrations": "calculated", "entropy_of_adsorption_J_per_mol_K_at_250_C_and_1_bar": -86, "desorption": {"log10_rate_constant_per_second": {"r²SCAN+rVV10": ["at once", "at once", "at once", "at once"], "rev-vdW-DF2": ["at once", "at once", "at once", "at once"], "optB88-vdW": ["at once", "at once", "at once", "at once"], "HSE06-D3(BJ)": ["at once", "at once", "at once", "at once"]}}, "log10_share_of_sites_taken_if_it_did_not_react": {"r²SCAN+rVV10": [-8.1, -8.2, -8.2, -8.2], "rev-vdW-DF2": [-8.5, -8.5, -8.5, -8.5], "optB88-vdW": [-8.2, -8.3, -8.3, -8.3], "HSE06-D3(BJ)": [-8.0, -8.1, -8.2, -8.2], "spread": [0.5, 0.4, 0.3, 0.3]}}, "reactions": [{"equation": "RuO₃(OH)* + H₂ → (RuO₃(OH)·H₂)*, with its H–H bond parted", "vibrations": "calculated", "over_its_transition_state_from_the_bound_molecule": {"log10_prefactor_per_second_at_250_C": 11.3, "arrhenius_activation_energy_eV_at_250_C": {"r²SCAN+rVV10": 0.14, "rev-vdW-DF2": 0.1, "optB88-vdW": 0.15, "HSE06-D3(BJ)": 0.1}, "log10_rate_constant_per_second": {"r²SCAN+rVV10": [9.6, 9.9, 10.1, 10.3], "rev-vdW-DF2": [10.1, 10.3, 10.5, 10.6], "optB88-vdW": [9.5, 9.8, 10.1, 10.2], "HSE06-D3(BJ)": [10.1, 10.3, 10.5, 10.6], "spread": [0.6, 0.5, 0.4, 0.4]}}, "log10_reverse_rate_constant_per_second": {"r²SCAN+rVV10": [-24.3, -17.2, -12.3, -8.8], "rev-vdW-DF2": [-19.0, -12.9, -8.7, -5.7], "optB88-vdW": [-19.1, -12.9, -8.8, -5.7], "HSE06-D3(BJ)": [-33.8, -24.8, -18.7, -14.3], "spread": [14.8, 11.9, 10.0, 8.6]}, "log10_chance_that_a_colliding_molecule_reacts_before_it_leaves": {"r²SCAN+rVV10": [-3.8, -3.5, -3.3, -3.1], "rev-vdW-DF2": [-3.7, -3.4, -3.2, -3.1], "optB88-vdW": [-4.0, -3.6, -3.4, -3.2], "HSE06-D3(BJ)": [-3.2, -3.0, -2.9, -2.8], "spread": [0.8, 0.6, 0.5, 0.4]}, "log10_rate_per_site_per_second_if_it_were_the_only_reaction": {"r²SCAN+rVV10": [1.5, 1.7, 1.9, 2.0], "rev-vdW-DF2": [1.5, 1.8, 1.9, 2.1], "optB88-vdW": [1.3, 1.6, 1.8, 1.9], "HSE06-D3(BJ)": [2.1, 2.2, 2.3, 2.4], "spread": [0.8, 0.6, 0.5, 0.5]}}, {"equation": "RuO₃(OH)* + H₂ → RuHO₃* + H₂O", "vibrations": "calculated and estimated", "over_its_transition_state_from_the_bound_molecule": {"log10_prefactor_per_second_at_250_C": 11.0, "log10_rate_constant_per_second": {"r²SCAN+rVV10": [-2.8, -0.2, 1.6, 2.9], "rev-vdW-DF2": [-1.1, 1.2, 2.8, 3.9], "optB88-vdW": [-1.6, 0.8, 2.5, 3.6], "HSE06-D3(BJ)": [-0.8, 1.4, 3.0, 4.1], "spread": [2.0, 1.6, 1.4, 1.2]}}, "log10_rate_per_site_per_second_if_it_were_the_only_reaction": {"r²SCAN+rVV10": [-10.9, -8.4, -6.6, -5.3], "rev-vdW-DF2": [-9.6, -7.3, -5.7, -4.6], "optB88-vdW": [-9.8, -7.4, -5.8, -4.7], "HSE06-D3(BJ)": [-8.8, -6.7, -5.2, -4.1], "spread": [2.1, 1.7, 1.4, 1.2]}}]}, "notes_on_the_results": {"doubts": ["Every OH bridges two Zr, whereas half of those on the like face of HfO₂ are terminal, so the two differ in their sites as well as their cation.", "The fragment is taken as given. By r²SCAN+rVV10 at 250 °C and 10 Pa it forms at 10^3.8 s⁻¹ for each site, and falls back at 10^6.0 s⁻¹."]}, "run_times": ["r²SCAN+rVV10 relaxation, with the learned potential PET-MAD choosing the steps, 9 runs (130 to 133 atoms): 49 to 534 s each on 16 vCPUs (AMD EPYC, Intel Xeon).", "r²SCAN+rVV10 single point, with a search for lower electronic states, 15 runs (130 to 133 atoms): 143 to 1,380 s each on 16 vCPUs (AMD EPYC, Intel Xeon).", "r²SCAN+rVV10 relaxation of a molecule in the DFT code, with the learned potential PET-MAD choosing the steps, 2 runs (2 to 3 atoms): 13 to 47 s each on 8 vCPUs (AMD EPYC, Intel Xeon).", "r²SCAN+rVV10 single point of a molecule in the DFT code, with a search for lower electronic states, 2 runs (2 to 3 atoms): 18 to 45 s each on 8 vCPUs (AMD EPYC, Intel Xeon).", "search for the step's paths with the learned potential PET-MAD and D3(BJ), 3 runs (133 atoms): 1,086 to 5,477 s each on 16 vCPUs (Intel Xeon).", "first guesses at the step's saddles with the learned potential PET-MAD and D3(BJ), 3 runs (133 atoms): 413 to 539 s each on 16 vCPUs (AMD EPYC, Intel Xeon).", "searches for saddles and their ends with a learned potential, and not DFT, 8 runs (133 atoms): 3 to 417 s each on one shared H100.", "turning groups about their bonds, with no energies, 2 runs: 2 s each on 4 vCPUs (Intel Xeon).", "checks of the proposed structures with the learned potential PET-MAD and D3(BJ), 2 runs (133 atoms): 177 to 520 s each on 8 vCPUs (AMD EPYC).", "r²SCAN+rVV10 search for saddles and their ends in the DFT code, with the learned potential PET-MAD choosing the steps, 2 runs (133 atoms): 533 to 7,550 s each on 32 vCPUs (AMD EPYC, Intel Xeon).", "anneals by molecular dynamics, and relaxations with a learned potential, and not DFT, 2 runs (130 to 133 atoms): 28 to 51 s each on one shared H100.", "rev-vdW-DF2 single point of a molecule in the DFT code, with a search for lower electronic states, 2 runs (2 to 3 atoms): 10 to 55 s each on 8 vCPUs (AMD EPYC, Intel Xeon).", "optB88-vdW single point of a molecule in the DFT code, with a search for lower electronic states, 2 runs (2 to 3 atoms): 10 to 55 s each on 8 vCPUs (AMD EPYC, Intel Xeon).", "HSE06-D3(BJ) single point of a molecule in the DFT code, with a search for lower electronic states, 2 runs (2 to 3 atoms): 9 to 50 s each on 8 vCPUs (AMD EPYC, Intel Xeon).", "rev-vdW-DF2 single point, with a search for lower electronic states, 2 runs (130 to 131 atoms): 58 to 83 s each on 16 vCPUs (AMD EPYC).", "optB88-vdW single point, with a search for lower electronic states, 2 runs (130 to 131 atoms): 66 to 86 s each on 16 vCPUs (AMD EPYC).", "HSE06-D3(BJ) single point, with a search for lower electronic states, 2 runs (130 to 131 atoms): 524 to 707 s each on 16 vCPUs (AMD EPYC).", "rev-vdW-DF2 single points on 3 structures in the DFT code, with a search for lower electronic states (133 atoms): 326 s on 16 vCPUs (AMD EPYC).", "optB88-vdW single points on 3 structures in the DFT code, with a search for lower electronic states (133 atoms): 287 s on 16 vCPUs (AMD EPYC).", "HSE06-D3(BJ) single points on 3 structures in the DFT code, with a search for lower electronic states (133 atoms): 6,754 s on 16 vCPUs (Intel Xeon).", "ωB97M-V single point, with a search for lower electronic states (130 atoms): 3,519 s on 16 vCPUs (Intel Xeon).", "rev-vdW-DF2 single points on 4 structures in the DFT code, with a search for lower electronic states (133 atoms): 616 s on 16 vCPUs (Intel Xeon).", "optB88-vdW single points on 4 structures in the DFT code, with a search for lower electronic states (133 atoms): 490 s on 16 vCPUs (Intel Xeon).", "HSE06-D3(BJ) single points on 4 structures in the DFT code, with a search for lower electronic states (133 atoms): 2,332 s on 16 vCPUs (AMD EPYC).", "r²SCAN+rVV10 force constants by finite differences in the DFT code, 5 runs (131 to 133 atoms): 126 to 976 s each on 16 vCPUs (AMD EPYC, Intel Xeon).", "r²SCAN+rVV10 force constants by finite differences in the DFT code (2 atoms): 25 s on 8 vCPUs (AMD EPYC)."]}